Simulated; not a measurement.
{"formula": "CsCaPuF6", "space_group": "Imma", "property": "orbital make-up of the electronic states", "method": {"name": "r²SCAN+U (U = 1 eV on Pu), with Löwdin's projections of the states", "program": "dft", "known_error": "We haven't tested it with a U on an f shell, and without a U another choice of orbitals often changes a share by 10 to 60% of itself, and typically moves a centre by 0.1 eV, or by 0.3 for an early metal's d and 0.7 for a metal's p."}, "notes": ["The DFT code projects the states on free atoms' orbitals, made orthogonal by Löwdin's method, and our own script averages over energy, so counts and shares are approximate.", "A shell's centre is the mean energy of the middle 80% of its filled states, over all its element's atoms, and its marks are the means around their 10% and 90% points. Its count includes its share of the bonds, so a formally empty shell has one too.", "What a shell has below the lowest energy that is counted, as in the 2s bands of N, O and F, is left out, so its count can be short.", "Energies are from the valence-band top, and states are counted down to −12 eV, or −17 for Cs 5p. A shell may have gaps between its marks, so its centre is a mean and needn't be a level. Weight in a distant band can pull a mark far out, and the centre too.", "The U lowers the filled states of the shell that it acts on and raises the empty ones, so these figures depend on its size.", "In reality the 5f states of Pu are much changed by spin–orbit coupling and by correlation, which are left out, so their figures are only a rough guide.", "The shares of the highest filled and the lowest empty state are means over any states that are degenerate with them. Those within 0.3 eV can differ, since a flatter band nearby can outweigh that state.", "The rest of the states lies in shells that aren't named, such as most elements' outer s, or in no orbital, as between the atoms. Most metals' empty p shells aren't projected on, so their neighbours' counts and shares take in part of that weight.", "The empty d shell of Ca is projected on for the shares, and not for the counts.", "The empty d shell of Cs isn't projected on, so the other atoms' shares take in part of that weight.", "The d shells of Ca and Pu are wide enough to take in part of the neighbours' states, so their weight in the filled states can be too high.", "These states are calculated without spin–orbit coupling, which would split Cs 5p.", "The remaining notes are on the crystal's structure and ground state.", "r²SCAN+U can choose the wrong magnetic order, or give one to a crystal that really has none."], "caution": "The crystal's structure or ground state is in some doubt; see the notes after the results.", "values": {"filled_shells": {"Cs 5p": {"electrons_per_atom": 6.0, "centre_eV": -9.33, "lower_mark_eV": -9.5, "upper_mark_eV": -9.2}, "Pu 6d": {"electrons_per_atom": 0.9, "centre_eV": -5.93, "lower_mark_eV": -6.6, "upper_mark_eV": -5.3}, "Pu 5f": {"electrons_per_atom": 5.2, "centre_eV": -0.65, "lower_mark_eV": -3.0, "upper_mark_eV": -0.1}, "F 2p": {"electrons_per_atom": 5.6, "centre_eV": -5.27, "lower_mark_eV": -6.1, "upper_mark_eV": -4.6}}, "shares_within_0.3_eV_of_the_valence_band_top_percent": {"Pu 5f": 97, "F 2p": 2, "the rest": 1}, "shares_within_0.3_eV_of_the_conduction_band_bottom_percent": {"Pu 5f": 93, "F 2p": 5, "the rest": 2}, "shares_of_the_highest_filled_state_percent": {"Pu 5f": 96, "F 2p": 4, "the rest": 1}, "shares_of_the_lowest_empty_state_percent": {"Pu 5f": 95, "F 2p": 3, "the rest": 1}, "other_spins_edge_below_the_valence_band_top_eV": 4.31, "other_spins_edge_above_the_conduction_band_bottom_eV": 0.39, "top_and_bottom_have_opposite_spins": false}, "structure": {"cell": {"a": 8.269, "b": 8.624, "c": 11.881}, "sites": [["Cs", "4e", 0, 0.25, 0.545], ["Ca", "4c", 0.25, 0.25, 0.25], ["Pu", "4a", 0, 0, 0], ["F", "4e", 0, 0.25, 0.3054], ["F", "4e", 0, 0.25, 0.9224], ["F", "16j", 0.2099, 0.073, 0.1115]], "relaxed_in": "r²SCAN+U (U = 1 eV on Pu)", "starting_structure": "a calculated one from the Alexandria database"}, "ground_state": {"method": "r²SCAN+U", "program": "dft", "energy_above_hull_meV_per_atom": 127, "magnetic_order": "ferromagnetic", "kind_of_order_is_decided_in_this_method": false}, "notes_on_the_results": {"notes": ["The highest energy at which Cs 5p holds most of the states is −9.14 eV, and the next band begins 2.30 eV above that.", "The remaining notes are on the crystal's structure and ground state.", "The ground state's moments on plutonium are the spins alone, without the orbital moments that spin–orbit coupling brings. The real moments on plutonium, and their order, may be quite different, or they may vanish.", "The magnetic order is undecided, since the lowest states are too close to rank with confidence.", "The electrons with a U may settle in several states, and this is the lowest that a search found in this cell."]}, "run_times": {"this_property": ["r²SCAN+U single point with density of states, 2 runs (18 atoms, 4×4×4 k-mesh, 8×8×8 k-mesh for the density of states, spin-polarised): 55 to 58 s each on 16 vCPUs (AMD EPYC).", "Of these, the runs added for the analysis of the shells (methods run: r²SCAN+U) used 15 vCPU-minutes.", "Of these, the runs added for the analysis of the band edges (methods run: r²SCAN+U) used 15 vCPU-minutes.", "A calculation may also rest on runs that weren't added for it."]}}